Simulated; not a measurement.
{"formula": "Zr3SnO8", "space_group": "I-42m", "property": "Mössbauer parameters", "of": {"nucleus": "119Sn"}, "method": {"name": "r²SCAN", "program": "dft", "known_error": "In our tests its isomer shifts missed 27 measured ones by 0.12 mm/s on average, and its splittings were typically a quarter off, and too large for tin(II)."}, "notes": ["The parameters are for atoms at rest. Velocities are for the γ ray of 23.87 keV. The splitting has the sign of eQVzz, for the excited level's tabulated quadrupole moment Q of −132 mb (Stone, IAEA, INDC(NDS)-0833, 2021).", "The isomer shift is against CaSnO₃ or SnO₂, from the density at the nucleus by a straight line that is fitted to the measured shifts of 27 sites. How well it ranks similar crystals hasn't been tested.", "Spin–orbit coupling is left out, which can move the gradients at and beside Sn. In our tests it moved some heavy elements' by next to nothing, and Bi's in Bi₂Se₃ by over half.", "The remaining notes are on the crystal's structure and ground state.", "The gap in r²SCAN is typically 20 to 30% too narrow, by our tests."], "values": {"sites": {"Sn": {"isomer_shift_mm_per_s": 0.33, "quadrupole_splitting_mm_per_s": -0.76, "Vzz_1e21_V_per_m2": 9.12, "asymmetry": 0, "Vzz_axis": "along c"}}}, "structure": {"cell": {"a": 5.094, "c": 10.541}, "sites": [["Zr", "2a", 0, 0, 0], ["Zr", "4d", 0, 0.5, 0.25], ["Sn", "2b", 0, 0, 0.5], ["O", "8i", 0.2197, 0.2197, 0.1557], ["O", "8i", 0.2358, 0.2358, 0.4041]], "relaxed_in": "r²SCAN", "starting_structure": "a calculated one from the Alexandria database"}, "ground_state": {"method": "r²SCAN", "program": "dft", "energy_above_hull_meV_per_atom": 54, "magnetic_order": "none"}, "notes_on_the_results": {"notes": ["By Löwdin's projections, Sn's valence shell holds 0.83 s and 1.47 p electrons, of which the p orbital along the axis of Vzz holds 0.48 electrons, and the two across it 0.50 each on average. These counts move charge from anions to cations, so they compare only between sites with like neighbours, and to about 0.03 electron. In our tests an imbalance of under 0.2 electron followed the gradient poorly. In a few test crystals an s electron was worth about +3.6 mm/s of shift, and a p electron −0.4."]}, "run_times": {"this_property": ["r²SCAN single point with electric field gradients (12 atoms, 288 k-points): 10 s on 4 vCPUs (AMD EPYC).", "r²SCAN single point (12 atoms, 288 k-points): 11 s on 4 vCPUs (AMD EPYC).", "Together these used 84 vCPU-seconds."]}}